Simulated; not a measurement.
{"formula": "MgSn(BO3)2", "space_group": "R-3", "property": "dielectric response", "method": {"name": "r²SCAN perturbation theory, at 0 K", "program": "dft", "known_error": "In our tests against measurements, in r²SCAN, electronic permittivities of main-group and closed-shell compounds were typically 4% too high (65 crystals), and static ones under 20 were 4% off (85, mostly measured at room temperature)."}, "notes": ["The indices and the reflectance, at normal incidence, hold well below the gap and above the vibrations, and the polarisability is by Clausius and Mossotti's relation. A single permittivity is a mean over directions, and the single index and the reflectance follow from the mean electronic permittivity. The principal indices are listed lowest first, and the birefringence is their spread.", "Tensors have x along a and y in the plane of a and b, and a Born tensor is that of the atom at its site's listed position, with a row for each direction of the field.", "The listed frequencies are harmonic, at Γ and transverse, with each degenerate set given once. Stability away from Γ wasn't calculated.", "The values leave out spin–orbit coupling.", "The remaining notes are on the crystal's structure and ground state.", "The gap in r²SCAN is typically 20 to 30% too narrow, by our tests."], "values": {"static_permittivity": 8.07, "electronic_permittivity": 3.17, "ionic_permittivity": 4.9, "refractive_index": 1.78, "principal_refractive_indices": [1.698, 1.821, 1.821], "birefringence": 0.123, "reflectance_below_the_gap": 0.079, "electronic_polarisability_Å3_per_formula_unit": 9.61, "static_permittivity_tensor": [[8.41, 0, 0], [0, 8.41, 0], [0, 0, 7.41]], "electronic_permittivity_tensor": [[3.32, 0, 0], [0, 3.32, 0], [0, 0, 2.88]], "born_charges_e": [{"site": "Mg", "mean": 2.29, "tensor": [[2.22, -0.01, 0], [0.01, 2.22, 0], [0, 0, 2.44]]}, {"site": "Sn", "mean": 4.1, "tensor": [[4.32, -0.33, 0], [0.33, 4.32, 0], [0, 0, 3.68]]}, {"site": "B", "mean": 2.21, "tensor": [[2.85, 0.42, 0], [-0.42, 2.85, 0], [0, 0, 0.92]]}, {"site": "O", "mean": -1.8, "tensor": [[-1.65, 0.25, 0.16], [0.42, -2.43, 0.26], [0.13, 0.2, -1.33]]}], "infrared_active_frequencies_cm-1": [218, 243, 296, 339, 388, 443, 681, 717, 950, 1246], "permittivity_that_each_adds": [1.03, 1.05, 0.37, 0.14, 1.32, 0.12, 0.09, 0.2, 0.0, 0.58], "other_optical_frequencies_cm-1": [259, 344, 400, 476, 659, 746, 940, 1247], "highest_polar_longitudinal_frequency_cm-1": 1413}, "structure": {"cell": {"a": 4.715, "c": 14.935}, "sites": [["Mg", "3a", 0, 0, 0], ["Sn", "3b", 0, 0, 0.5], ["B", "6c", 0, 0, 0.248], ["O", "18f", 0.0023, 0.2931, 0.2485]], "relaxed_in": "r²SCAN", "starting_structure": "a calculated one from the Materials Project"}, "ground_state": {"method": "r²SCAN", "program": "dft", "energy_above_hull_meV_per_atom": 0, "magnetic_order": "none"}, "notes_on_the_results": {"notes": ["Of the 4.90 that the ions add to the mean permittivity, 1.32 comes from the vibration at 388 cm⁻¹ (kinetic energy 58% O, 20% Mg and 14% Sn), 1.05 from that at 243 cm⁻¹ (66% O and 23% Sn) and 1.03 from that at 218 cm⁻¹ (63% O and 26% Sn). The polar vibrations' mean frequency, weighted by what each adds and taken over inverse squares, is 298 cm⁻¹.", "The lowest optical vibration's kinetic energy is 63% O and 26% Sn, and the highest one's 76% B and 24% O.", "The structure's symmetry forbids piezoelectricity."]}, "run_times": {"this_property": ["r²SCAN DFPT Γ-point phonons, permittivity and Born charges with their ground state (10 atoms, 100 k-points, 144-point k-mesh for the field's response in a reduced basis): 56 s on 16 vCPUs (AMD EPYC)."]}}